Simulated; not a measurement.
{"formula": "CdSc3(BO3)4", "space_group": "R32", "property": "magnetic ground state among collinear orders", "method": {"name": "r²SCAN", "program": "dft", "known_error": "On oxides and halides that come out as metals without a U in our tests, it told rightly whether a magnet has a net moment or is an antiferromagnet in 25 of 44, and gave moments to 32 of 38 that have no magnetic order. Its competing phases and elements may have used any of our builds. Put on one zero, their energies agreed within 0.13 meV per atom in nine of ten, but about one magnetic run in fifty ended in another state."}, "notes": ["The moments are spins alone, and a site's is that within a sphere whose radius is about 0.4 of its atom's shortest bond.", "A label such as O1 counts that element's sites, in the structure's order.", "Without a U, r²SCAN can turn an insulating oxide or halide with moments into a metal.", "r²SCAN can give a metal moments that are too large, or that the real one lacks, and can choose the wrong order."], "caution": "Some of these results are doubtful; see the notes after them.", "values": {"magnetic_order": "ferromagnetic", "kind_of_order_is_decided_in_this_method": false, "net_moment_μB_per_formula_unit": 1.0, "magnetisation_T": 0.054, "site_moments_μB": {"O1": 0.04, "O2": 0.04, "O3": 0.08}, "spin_polarisation_at_fermi_level_percent": -99, "whole_band_gap_of_the_insulating_spin_eV": 4.45, "list_of_orders": [{"order": "parallel spins", "energy_meV_per_magnetic_atom": 0}, {"order": "no moments", "energy_meV_per_magnetic_atom": 6.4}]}, "structure": {"cell": {"a": 9.773, "c": 7.887}, "sites": [["Cd", "3a", 0, 0, 0], ["Sc", "9d", 0.5468, 0, 0], ["B", "3b", 0, 0, 0.5], ["B", "9e", 0.4539, 0, 0.5], ["O", "9e", 0.5936, 0, 0.5], ["O", "9e", 0.8599, 0, 0.5], ["O", "18f", 0.0178, 0.2095, 0.1785]], "relaxed_in": "r²SCAN", "starting_structure": "a calculated one from the Alexandria database"}, "ground_state": {"method": "r²SCAN", "program": "dft", "energy_above_hull_meV_per_atom": 62}, "notes_on_the_results": {"notes": ["By their coarse meshes of k-points, the list's energies can be several meV off.", "The polarisation is averaged over about 0.1 eV, and is negative since it favours the minority spin.", "The magnetic order is undecided, since a rougher run with opposed spins, which are slight within the atomic spheres, ended near or below parallel spins and wasn't followed up. The values are for the lowest of the other states.", "No state is clearly lower than this one, of those found from seven collinear starts. The list's distances and energies, per magnetic atom, are from rougher runs with fewer k-points, on the structure relaxed from parallel spins. With the two compared states relaxed and with the full k-points, the best other state lies 6.2 meV per magnetic atom higher. One rougher run, whose opposed spins are slight within the atomic spheres, ended 3.1 meV per magnetic atom above parallel spins, and isn't counted among the other states. So parallel spins may lead by less or not at all. The atoms that count as magnetic here are 3/4 of the O.", "The ground state's Fermi level lies about 0.2 eV below a gap of about 4.1 eV, with 1 hole between them for every 20 atoms. A functional without exact exchange, or a high symmetry, can spread out a carrier that the real crystal traps. It is a half-metal, with its gap in the majority spin."]}}